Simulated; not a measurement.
{"formula": "ZrPt", "space_group": "Cmcm", "property": "electric field gradients and quadrupole couplings", "method": {"name": "r²SCAN", "program": "dft", "known_error": "In our tests on 74 crystals, 83 quadrupole couplings of various elements lay typically 10% from the measured ones, and within 25% four times in five, though small ones can be far off."}, "notes": ["The gradients are for atoms at rest. Vzz is the tensor's principal value of largest size. A coupling is the size of eQVzz/h, for the isotope's tabulated quadrupole moment Q (Stone, IAEA, INDC(NDS)-0833, 2021).", "Spin–orbit coupling is left out, which can move the gradients at and beside Pt. In our tests it moved some heavy elements' by next to nothing, and Bi's in Bi₂Se₃ by over half."], "caution": "Some of these results are doubtful; see the notes after them.", "structure": {"cell": {"a": 3.441, "b": 10.397, "c": 4.28}, "sites": [["Zr", "4c", 0, 0.1411, 0.25], ["Pt", "4c", 0, 0.4077, 0.25]], "relaxed_in": "r²SCAN", "starting_structure": "a calculated one from the Materials Project"}, "values": {"sites": {"Zr": {"Vzz_1e21_V_per_m2": -1.12, "asymmetry": 0.96, "Vzz_axis": "along b (towards a neighbouring Pt)", "isotope": "91Zr", "quadrupole_coupling_size_MHz": 4.76, "highest_NQR_line_MHz": 1.27}, "Pt": {"Vzz_1e21_V_per_m2": null}}}, "ground_state": {"method": "r²SCAN", "program": "dft", "energy_above_hull_meV_per_atom": 0, "magnetic_order": "none"}, "notes_on_the_results": {"notes": ["In 10²¹ V/m², Vzz comes out as +28.9 (asymmetry 0.40) at Pt. That isn't given as a value, since it's what is left of large parts that cancel, on which our codes have disagreed.", "Where the asymmetry is near 1, Vzz's sign and axis say little."]}, "run_times": {"this_property": ["r²SCAN single point with electric field gradients, 2 runs (4 atoms): 6 s (4,992 k-points) and 11 s (13,056 k-points) on 16 vCPUs (AMD EPYC)."]}}